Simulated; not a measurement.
{"capacitor": "A film of polar (Pca2₁) ZrO₂ (001), 8 cation planes thick, at the polar bulk's lattice, between Ru(0001) electrodes", "model": "It's a periodic stack at 0 K, which starts as one domain with abrupt, coherent interfaces, though the search may move their outermost anions. One slab of the electrode joins the film's top to the next image's bottom, which shorts the capacitor. The cell's area is 80.0 Å², each plane has 6 of the film's cations, and the electrodes are strained onto it. Unless a change is named, the film starts stoichiometric, with each face ending in half of a plane of O, one for each outermost cation. Polarisation is counted from the cubic fluorite's, with every O kept between its two planes of cations.", "method": "Plane-wave PAW DFT in VASP 6.6.1 at 520 eV, with 3 irreducible k-points, Gaussian smearing of 0.15 eV and no spin. For each face the learned potential PET-MAD proposed structures, from a basin-hopping search of the registry and the outermost atoms' places, at one orientation of the electrode. Where it found several low ones, they were ranked by three DFT steps each, in a film of 6 cation planes whose middle was held as in the bulk. The whole stack's atoms and its third cell vector were then relaxed in r²SCAN+rVV10, with PET-MAD proposing the steps. Every other method is a single point on that structure. A barrier is the distance from the Fermi level to the film's band edge, extrapolated to its outermost cations along the straight line of the electrostatic potential at its middle's atoms, whose slope is the field. In a polar (001) fluorite that line is fitted with a tail from each face, which falls to 31% a plane, so its field is the one that the middle would have without the faces' distortions. r²SCAN+rVV10's edges are those of a crystal that repeats the film's middle, on a Γ-centred mesh and without spin–orbit coupling. Each other method's edges are those, moved by its difference from r²SCAN+rVV10 in the bulk. r²SCAN+rVV10, PBEsol, LDA and RPBE, whose gaps are too small, are each self-consistent in the whole stack, as is TASK, whose gap is wider. The values with HSE06's edges keep r²SCAN+rVV10's potential and Fermi level in the stack. The polarisation is the Berry phase of the crystal that repeats the middle, and the displacement field adds the electrons' response to the film's field, by PBEsol's optical permittivity. A layer's offset is null where it lacks a fifth or more of the bulk's anions. A contact is a pair within 1.2 times the sum of its covalent radii, and isn't a bond where anions lie between two metals.", "known_errors": "These ideal interfaces miss our marks against measured ones, which are rough, oxidised and full of defects. Our 52 barriers with HSE06's edges are a mean of 0.6 eV (28%) off, counting three that we couldn't calculate as wholly wrong, and their changes between electrodes 0.47 eV (94%), with 71% of signs right. In GaN the Fermi level always came out too near the valence band, by up to 1.2 eV. In our own tests, HSE06 in the whole stack differed from its edges alone by a mean of 0.15 eV, and by up to 0.7 (25%). An electrode twice as thick moved two stacks' barriers by up to 0.07 eV (3%), and Quantum ESPRESSO matched VASP's PBEsol barriers to a mean of 0.01 eV (under 1%). The barriers' changes on switching also miss our mark. Eight are a mean of 0.7 eV (130%) from measured ones, which is worse than guessing no change. SrRuO₃'s screening length on BaTiO₃ is 2.1 and 3.4 times two measured ones. An electrode twice as thick moved two stacks' changes by 0.05 eV (14 and 10%). Faces of nearly the same energy can have very different barriers, and the search can miss a lower one. Between HfO₂, Hf₀.₅Zr₀.₅O₂ and ZrO₂ on one electrode, beyond the usual shift between those films, 30% of the barriers differed by over 0.25 eV (14% of their mean), and the worst by 2.5 eV, which can reverse the change on switching. So such a difference may come from the face that was found, and not from the film or electrode.", "numerical_checks": "The relaxation took 5 DFT points, and left a largest force of 0.020 eV/Å. With the faces' tails fitted, r²SCAN+rVV10's voltage across the film, as the top's barrier less the bottom's, is 0.47 V, where a plain line gives 0.19. A single point with spin ended with no moment over 0.05 µB. A finer k-mesh moves PBEsol's barriers by up to 0.009 eV (0.2% of its gap), and the voltage across the film from 0.443 to 0.449 V (by 1%).", "doubts": ["The electrode is strained by up to 5.5%."], "the_film's_bulk": {"lattice": "stress-free", "atoms_in_its_cell": 12, "that_cell's_r²SCAN+rVV10_edges_A": [5.269, 5.059, 5.081], "angles_deg": [90.0, 90.0, 90.0], "gaps_eV": {"r²SCAN+rVV10": 4.39, "PBEsol": 3.83, "LDA": 3.79, "RPBE": 3.93, "TASK": 5.1, "HSE06": 5.53}, "the_polar_phase's_r²SCAN+rVV10_polarisation_across_the_film_uC_per_cm2": 54.3, "its_PBEsol_optical_permittivity": 5.43}, "the_electrodes": {"crystal": "hcp Ru", "face": "Ru(0001)", "r²SCAN+rVV10_bulk_a_b_c_A": [2.699, 2.699, 4.255], "principal_strains_to_fit_the_film_percent": [3.2, -5.5], "atomic_planes": 6, "atoms_in_its_first_plane": {"Ru": 13}}, "on_switching": {"about": "The downward state is the upward one inverted. Each polarity has its own lowest interfaces, so these include any change in their bonding or registry, which a real electrode may not follow. The effective screening length is ε₀ times the barrier's change over the displacement field's, and is negative where that bonding outweighs the imperfect screening.", "either_electrode": {"electron_barrier_with_the_polarisation_pointing_away_less_towards_it_eV": {"r²SCAN+rVV10": -0.47, "PBEsol": -0.44, "LDA": -0.43, "RPBE": -0.45, "TASK": -0.53, "the_methods_agree_in_sign": "yes", "PBEsol_on_a_finer_k-mesh": -0.45}, "r²SCAN+rVV10_effective_screening_length_A": -0.034}}, "polarised_upwards": {"outcome": "It stays polar, with 109% of the bulk's polarisation across its middle.", "between_the_outermost_cation_planes_A": 17.62, "barriers_at_the_bottom_and_top_eV": {"HSE06's edges on r²SCAN+rVV10's line-up": {"for_electrons": [2.29, 2.76], "for_holes": [3.26, 2.79]}, "r²SCAN+rVV10": {"for_electrons": [1.88, 2.35], "for_holes": [2.53, 2.06]}, "PBEsol": {"for_electrons": [1.61, 2.05], "for_holes": [2.24, 1.8]}, "LDA": {"for_electrons": [1.57, 2.0], "for_holes": [2.24, 1.8]}, "RPBE": {"for_electrons": [1.66, 2.11], "for_holes": [2.29, 1.84]}, "TASK": {"for_electrons": [2.2, 2.73], "for_holes": [2.92, 2.39]}, "PBEsol_on_a_finer_k-mesh": {"for_electrons": [1.61, 2.06], "for_holes": [2.23, 1.79]}}, "upward_field_in_the_film_MV_per_cm": {"r²SCAN+rVV10": 2.7, "PBEsol": 2.5, "LDA": 2.5, "RPBE": 2.6, "TASK": 3.0}, "r²SCAN+rVV10_in_the_middle": {"upward_polarisation_of_its_structure_at_no_field_uC_per_cm2": 59.0, "upward_displacement_field_uC_per_cm2": 60.3, "strain_across_the_film_percent": -0.3}, "r²SCAN+rVV10_cation_planes_from_the_bottom": {"height_A": [0.0, 2.52, 5.07, 7.61, 10.14, 12.67, 15.19, 17.62], "cations'_offset_above_their_layer's_anions_A": [null, 0.3, 0.31, 0.31, 0.32, 0.32, 0.34, null], "that_offset_in_the_bulk_A": [0.29, 0.29, 0.29, 0.29, 0.29, 0.29, 0.29, 0.29], "states_at_the_Fermi_level_per_eV_and_cation": [0.055, 0.0031, 0.00018, 1.6e-05, 4.5e-05, 0.00053, 0.0063, 0.13], "cations'_mean_Bader_charge_e": [2.58, 2.68, 2.68, 2.68, 2.68, 2.68, 2.68, 2.43]}, "r²SCAN+rVV10_interfaces": {"bottom": {"outermost_cations_to_the_electrode's_first_plane_A": 3.04, "that_plane's_buckling_A": 0.14, "outermost_non-metals'_heights_beyond_those_cations_A": {"O": [1.12, 1.16, 1.26, 1.28, 1.32, 1.33]}, "contacts_from_the_film_to_the_electrode": [{"pair": "O–Ru", "per_nm2": 12.5, "shortest_and_mean_A": [2.0, 2.13]}, {"pair": "Zr–Ru", "per_nm2": 23.8, "shortest_and_mean_A": [3.07, 3.5]}], "Bader_charge_of_the_electrode's_nearer_half_e_per_nm2": 1.96, "outermost_non-metals'_mean_Bader_charges_e": {"O": -1.2}, "search": "PET-MAD relaxed 192 structures, and DFT tried 4. In J/m² over the chosen one they had 0.00, 0.02, 0.02, 0.05 in r²SCAN+rVV10, roughly, and 0.00, 0.01, 0.04, 0.06 on PET-MAD."}, "top": {"outermost_cations_to_the_electrode's_first_plane_A": 2.54, "that_plane's_buckling_A": 0.29, "outermost_non-metals'_heights_beyond_those_cations_A": {"O": [0.23, 0.28, 0.32, 0.34, 0.38, 0.47]}, "contacts_from_the_film_to_the_electrode": [{"pair": "O–Ru", "per_nm2": 7.5, "shortest_and_mean_A": [2.14, 2.18]}, {"pair": "Zr–Ru", "per_nm2": 35.0, "shortest_and_mean_A": [2.69, 3.28]}], "Bader_charge_of_the_electrode's_nearer_half_e_per_nm2": -1.38, "outermost_non-metals'_mean_Bader_charges_e": {"O": -1.25}, "search": "PET-MAD relaxed 192 structures, and DFT tried 4. In J/m² over the chosen one they had 0.00, 0.13, 0.21, 0.28 in r²SCAN+rVV10, roughly, and 0.00, 0.12, 0.22, 0.27 on PET-MAD."}}, "r²SCAN+rVV10_structure": {"formula": "O96Zr48Ru78", "cell_A": [[5.269, 5.059, 0.0], [-5.269, 10.118, 0.0], [3.367, 1.363, 33.806]], "only_these_atoms_are_printed": "those from 0.7 Å inside the outermost cations' planes to 3.7 Å outside", "atoms_x_y_z_A": "Ru -1.08 9.01 -3.10; Ru -1.75 3.61 -3.08; Ru 0.23 1.99 -3.07; Ru -1.43 6.30 -3.06; Ru -0.63 11.73 -3.06; Ru 0.66 4.78 -3.05; Ru -3.00 10.68 -3.05; Ru 3.08 5.91 -3.05; Ru -3.46 7.80 -3.05; Ru -0.19 14.43 -3.04; Ru 2.68 3.27 -3.02; Ru 1.04 7.50 -2.96; Ru 1.41 10.15 -2.96; O -4.03 11.25 -1.33; O 0.81 13.61 -1.32; O 1.17 8.82 -1.28; O 1.42 3.96 -1.26; O -1.58 8.88 -1.16; O -1.37 3.55 -1.12; Zr -0.04 15.10 -0.05; Zr -2.81 7.63 -0.04; Zr 2.29 2.45 0.01; Zr -0.13 4.84 0.02; Zr -0.17 9.88 0.02; Zr 2.49 7.69 0.04; O 3.43 5.94 0.54; O -1.89 5.92 0.60; O 0.74 11.61 0.64; O 0.75 6.58 0.65; Zr -2.50 10.13 17.60; Zr 0.02 7.48 17.61; Zr 0.14 12.60 17.61; Zr 2.65 10.02 17.62; Zr 0.23 2.61 17.64; Zr 2.87 5.01 17.64; O -3.02 12.08 17.85; O -0.53 10.72 17.90; O -3.23 6.86 17.94; O 4.83 5.81 17.96; O -0.73 5.62 18.00; O 1.86 6.70 18.09; Ru -2.60 12.25 20.02; Ru -0.51 10.70 20.06; Ru -3.32 6.87 20.08; Ru 0.16 0.91 20.09; Ru -1.20 5.33 20.11; Ru 1.52 9.17 20.17; Ru 1.22 6.53 20.17; Ru 3.58 7.73 20.20; Ru -0.89 8.09 20.21; Ru -3.02 9.51 20.21; Ru -0.13 13.49 20.21; Ru 0.73 3.74 20.22; Ru 3.09 4.80 20.31"}}, "run_times": ["r²SCAN+rVV10 relaxation of the film's bulk crystal in VASP (12 atoms): 608 s on 32 vCPUs (AMD EPYC).", "r²SCAN+rVV10, PBEsol, LDA, RPBE, TASK band edges of the film's bulk crystal in VASP (12 atoms): 92 s on 32 vCPUs (AMD EPYC).", "HSE06 band edges of the film's bulk crystal in VASP (12 atoms): 2,387 s on 32 vCPUs (AMD EPYC).", "r²SCAN+rVV10 Berry phases and PBEsol optical permittivity of the film's bulk crystal in VASP (12 atoms): 736 s on 32 vCPUs (AMD EPYC).", "r²SCAN+rVV10 relaxation of an electrode's bulk crystal in VASP (2 atoms): 217 s on 16 vCPUs (AMD EPYC).", "search for an interface's structure with the learned potential PET-MAD, 2 runs (150 atoms): 725 to 741 s each on 32 vCPUs (AMD EPYC, Intel Xeon).", "first relaxation of a capacitor with the learned potential PET-MAD, 8 runs (186 to 222 atoms): 14 to 21 s each on 8 vCPUs (AMD EPYC, Intel Xeon).", "r²SCAN+rVV10 relaxation of a capacitor in VASP, with steps from PET-MAD, 8 runs (186 to 222 atoms): 3,458 to 7,326 s each on 32 vCPUs (AMD EPYC, Intel Xeon).", "r²SCAN+rVV10 single point of a capacitor in VASP, with Bader charges by critic2 (222 atoms): 2,381 s on 32 vCPUs (Intel Xeon).", "PBEsol, LDA, RPBE single points of a capacitor in VASP (222 atoms): 3,001 s on 32 vCPUs (Intel Xeon).", "PBEsol single point of a capacitor in VASP (222 atoms): 1,341 s on 32 vCPUs (Intel Xeon).", "r²SCAN+rVV10 single point of a capacitor with spin in VASP (222 atoms): 6,692 s on 32 vCPUs (AMD EPYC).", "TASK single point of a capacitor in VASP (222 atoms): 4,082 s on 32 vCPUs (AMD EPYC).", "r²SCAN+rVV10 band edges and Berry phase of a crystal that repeats the film's middle in VASP (12 atoms): 87 s on 32 vCPUs (AMD EPYC)."]}